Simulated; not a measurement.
{"what": "The passage of one HF molecule from the gas through monolayer 1H-WS₂ with two S vacancies, one in each face and as close as they can be.", "series": ["Gases through monolayer 1H-WS₂ with two S vacancies, one in each face and as close as they can be (the gas changes)", "HF through openings in monolayer 1H-WS₂ (the opening changes)", "HF through sheets with two chalcogen vacancies, one in each face and as close as they can be (the sheet changes)"], "method": "Plane-wave PAW DFT in VASP 6.6.1, with Gaussian smearing of 0.01 eV, and a correction of the energy for the cell's dipole. Structures, and every value that names no other method, are from r²SCAN+rVV10 on Γ alone, at its own lattice constant. Structures, paths and vibrations are on quicker settings (450 eV, coarser grids and softer datasets), and the values under energies are single points at 500 eV. At each minimum and top the next lower total moment was tried too. So was the next higher, if the free guest and the empty sheet have that much, if moments were opposed, or if the gap for turning a spin was under 1.2 eV. Where a low-lying state had two or more unpaired electrons on separate atoms, one start with those opposed was tried as well. The values of HSE06+D3(BJ), rev-vdW-DF2, RPBE+D3(0) are single points at those structures, from r²SCAN+rVV10's lowest spin state and any of another total within 0.4 eV, and not their own minima or saddles. D3 is added by the library dftd3, with no three-body term. Each value under energies includes the change that r²SCAN+rVV10 gave on a shifted 2×2 k-mesh. The periodic cell is neutral, with one guest, and the sheet free-standing, with no substrate or field. Spin is collinear, with no spin–orbit coupling. Energies are static, with no zero-point or thermal terms, except where they say so.", "search": "The learned potential PET-MAD-S 1.6 proposed the structures. It relaxed the gas from 36 random places and turns within the sheet, each at a fixed height and within 2.0 Å of the defect's middle, and from ten above it. From 4 of the lowest of those in which the gas and the sheet stayed whole, it pulled the gas out to both sides, which gave no whole way through. For its well, r²SCAN+rVV10 also relaxed the gas from just over that middle, in two turns. Minima were relaxed in r²SCAN+rVV10 with every atom free and the cell fixed. No way was tried on which the gas comes out in pieces or changes atoms with the sheet, and reactions weren't searched for, so a lower route or minimum may exist.", "lab_check": "This kind missed four of its five marks against measurements, in r²SCAN+rVV10, one of them only for want of two rates. The barriers out of bilayer silica's cage for Ar, Kr and Xe are 1% under, 11% over and 22% over those that we infer from release temperatures on Ru (Zhong et al., Adv. Funct. Mater. 29, 1806583), so their rise from Ar to Xe is 57% too steep. Ten wells on graphene are 19% deeper in all than values scaled from graphite's, and neon's twice as deep. Three wells' heights are within 4%. Of twelve measured limits on rates through perfect sheets, ten are met, and for two we have no rate. We found no measured barrier for a known vacancy, boundary or hole, so those are unchecked.", "known_errors": "The search can miss a lower path or minimum. Eight random cases were searched again, harder and from another seed: seven gave the same within 2 meV, and one a top 16% higher. In cells 1.8 times as large, three cases on graphene and h-BN had tops and wells within 7%. The other functionals are at the main one's lattice constant, so part of their spread is strain. In graphene and h-BN, RPBE gains about 0.8 eV for each Å by which the sheet's bonds lengthen in all, which can be most of a low barrier, and rev-vdW-DF2 a third of that. On the chalcogenides that turns the relaxations' noise into up to 0.01 eV, or all of helium's well. ", "definitions": "Energies count from the free, relaxed gas and the empty sheet, unless they say otherwise. The path runs from above the sheet to below it. A height is that of the gas's centre of mass over the sheet's middle plane, as that lies about the opening. A well is a minimum in which the gas is whole, and none of its atoms lies within 1.2 times their covalent radii's sum of one of the sheet's. A minimum that fails that test counts as bonded, but for a noble gas's. The energy that is simply called the well's is that of the lowest before the path's first hump, or where the faces are alike, of any deeper one after its last, whose mirror image would come first. One within the opening is any between the first and last humps, and can lie outside the sheet. The contacts are the shortest, and the tightest for the atoms' covalent radii, and needn't be whole shells. An element's widening is the mean move, away from the gas and within the sheet's plane, of its atom that is nearest to the gas and any up to 0.3 Å further. A tilt is the angle of the line from its F to its H from the upward normal.", "empty_sheet": {"cell": "W27S52", "lattice_constant_A": 3.175, "faces_are_alike": true, "widest_straight_channel_radius_to_the_nuclei_A": 1.74, "cell_moment_muB": 0, "gap_between_the_cells_levels_at_Γ_eV": {"r²SCAN+rVV10": 1.37, "HSE06+D3(BJ)": 1.82}, "about": "It was relaxed from the lowest form that an earlier search, in our DFT code, had found from starts near the plain cut. One whose atoms have hopped to other sites could be lower.", "largest_move_as_the_opening_relaxed_A": 0.2}, "free_gas": {"bonds_A": ["F–H 0.928"], "moment_muB": 0}, "outcome": "There is no barrier to give, as the learned potential found no way on which the gas came through whole and left the sheet's atoms in their places. DFT didn't test that. The search met a minimum in which the gas has broken, 0.84 eV under the free gas in r²SCAN+rVV10, which includes any change in the sheet's own form. The barrier to that wasn't calculated.", "energies": {"well_over_the_free_gas_eV": {"r²SCAN+rVV10": -0.262, "HSE06+D3(BJ)": -0.242, "rev-vdW-DF2": -0.234, "RPBE+D3(0)": -0.319}, "bonded_minimum_over_the_free_gas_eV": {"r²SCAN+rVV10": -0.84, "HSE06+D3(BJ)": -0.7, "rev-vdW-DF2": -0.63, "RPBE+D3(0)": -0.31}}, "agreement": {"well_over_the_free_gas": "The 4 functionals span 0.085 eV (32% of r²SCAN+rVV10's value), and agree on the sign."}, "well": {"height_A": 3.32, "from_the_axis_A": 0.01, "tilt_degrees": 180, "own_bonds_A": ["F–H 0.946"], "closest_contacts_A": ["H to W 2.92", "H to W 2.92", "H to W 2.92"], "bader_charge_e": -0.09, "largest_move_of_a_sheet_atom_A": 0.01, "cell_moment_muB": 0, "gap_between_the_cells_levels_at_Γ_eV": {"r²SCAN+rVV10": 1.34, "HSE06+D3(BJ)": 1.79}}, "bonded_minimum": {"height_A": -1.2, "from_the_axis_A": 0.02, "tilt_degrees": 7, "own_bonds_A": ["F–H 2.284"], "closest_contacts_A": ["H to W 1.85", "F to W 2.18", "F to W 2.18", "F to W 2.22", "H to W 2.11", "H to W 2.14"], "bader_charge_e": -1.1, "largest_move_of_a_sheet_atom_A": 0.22, "cell_moment_muB": 0, "gap_between_the_cells_levels_at_Γ_eV": {"r²SCAN+rVV10": 0.81, "HSE06+D3(BJ)": 1.23}}, "structures": {"about": "Cartesian positions in Å, from r²SCAN+rVV10, of the guest and then of 24 of the sheet's atoms about its way.", "cell": [[14.286, 8.248, 0.0], [-14.286, 8.248, 0.0], [0.0, 0.0, 17.0]], "empty": ["W 3.12 -1.80 0.00", "W 1.42 0.82 0.00", "S 3.06 0.02 1.55", "S 3.06 0.02 -1.55", "W 4.72 0.92 0.00", "W -1.42 0.82 0.00", "W -3.15 3.63 0.00", "S -1.54 2.64 1.55", "S -1.54 2.64 -1.55", "W 0.00 3.61 0.00", "S 1.54 2.64 1.55", "S 1.54 2.64 -1.55", "W 3.15 3.63 0.00", "W -1.56 -4.54 0.00", "W -3.12 -1.80 0.00", "S -1.51 -2.66 1.55", "S -1.51 -2.66 -1.55", "W 1.56 -4.54 0.00", "W 0.00 -1.64 0.00", "S 1.51 -2.66 1.55", "S 1.51 -2.66 -1.55", "W -4.72 0.92 0.00", "S -3.06 0.02 1.55", "S -3.06 0.02 -1.55"], "well": ["F 0.00 0.01 3.36", "H 0.00 0.01 2.42", "W 3.12 -1.80 0.00", "W 1.42 0.82 0.00", "S 3.06 0.02 1.56", "S 3.06 0.02 -1.55", "W 4.72 0.92 0.00", "W -1.42 0.82 0.00", "W -3.15 3.63 0.00", "S -1.55 2.64 1.56", "S -1.54 2.64 -1.55", "W 0.00 3.60 0.00", "S 1.55 2.64 1.56", "S 1.54 2.64 -1.55", "W 3.15 3.63 0.00", "W -1.56 -4.54 0.00", "W -3.12 -1.80 0.00", "S -1.52 -2.66 1.55", "S -1.52 -2.66 -1.56", "W 1.56 -4.54 0.00", "W 0.00 -1.64 0.00", "S 1.51 -2.66 1.56", "S 1.52 -2.66 -1.55", "W -4.72 0.92 0.00", "S -3.06 0.02 1.55", "S -3.06 0.02 -1.56"], "bonded_minimum": ["F 0.01 0.00 -1.33", "H 0.27 0.14 0.93", "W 3.15 -1.78 -0.01", "W 1.60 0.92 -0.08", "S 3.12 0.05 1.54", "S 3.18 0.00 -1.61", "W 4.75 0.92 -0.02", "W -1.56 0.73 0.00", "W -3.15 3.63 0.00", "S -1.55 2.61 1.52", "S -1.56 2.65 -1.54", "W 0.03 3.61 -0.01", "S 1.60 2.67 1.54", "S 1.59 2.75 -1.61", "W 3.17 3.66 -0.02", "W -1.58 -4.55 0.01", "W -3.17 -1.83 -0.02", "S -1.59 -2.69 1.59", "S -1.57 -2.73 -1.58", "W 1.57 -4.54 0.00", "W -0.14 -1.71 0.01", "S 1.49 -2.64 1.53", "S 1.52 -2.67 -1.54", "W -4.73 0.91 0.01", "S -3.13 -0.03 1.58", "S -3.15 0.00 -1.58"]}, "run_times": ["r²SCAN+rVV10 relaxations of the perfect sheet's unit in VASP, at eight lattice constants (3 atoms): 508 s on 32 vCPUs (AMD EPYC).", "r²SCAN+rVV10 relaxation in VASP, with any trials of other spin states, 6 runs (79 to 81 atoms): 313 to 5,947 s each on 32 vCPUs (AMD EPYC, Intel Xeon).", "r²SCAN+rVV10 relaxation in VASP, with any trials of other spin states (2 atoms): 159 s on 8 vCPUs (Intel Xeon).", "a search for resting places and paths, by the learned potential PET-MAD-S 1.6 (81 atoms): 724 s on 8 vCPUs (AMD EPYC).", "single points in VASP, with any trials of other spin states, by r²SCAN+rVV10, rev-vdW-DF2, RPBE+D3(0), 3 runs (79 to 81 atoms): 3,102 to 8,645 s each on 16 vCPUs (AMD EPYC).", "single points in VASP, with any trials of other spin states, by r²SCAN+rVV10, HSE06+D3(BJ), 3 runs (79 to 81 atoms): 2,328 to 3,221 s each on 32 vCPUs (AMD EPYC, Intel Xeon).", "the guest's vibrations by finite differences, in r²SCAN+rVV10, in VASP (2 atoms): 469 s on 8 vCPUs (AMD EPYC).", "single points in VASP, with any trials of other spin states, by r²SCAN+rVV10, rev-vdW-DF2, RPBE+D3(0) (2 atoms): 272 s on 8 vCPUs (AMD EPYC).", "single points in VASP, with any trials of other spin states, by r²SCAN+rVV10, HSE06+D3(BJ) (2 atoms): 195 s on 8 vCPUs (AMD EPYC).", "single points in VASP, with any trials of other spin states, by r²SCAN+rVV10 (2 atoms): 62 s on 8 vCPUs (AMD EPYC)."]}